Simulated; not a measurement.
{"material": "Sb on c-BN(001)", "family": "contacts to nitride semiconductors", "design": {"semiconductor": "c-BN", "face": "(001)", "contact": "Sb"}, "name": "Sb on c-BN(001)", "semiconductor": "c-BN", "semiconductor_face": "(001)", "contact": "Sb", "contact_structure": "arsenic type", "contact_space_group": "R-3m", "spin": "none, so any magnetic order is left out", "terminating_element": null, "segregated_element": null, "method": "Periodic cells of alternating semiconductor and contact, each with two interfaces and its own orientation of the contact, which takes the strain. The learned potential PET-MAD chose each cell's endings and arrangement. Our DFT code then relaxed all but the semiconductor's middle in r²SCAN (PAW, 480 eV). A barrier joins r²SCAN's Fermi level to the bulk's HSE06 band edges through the electrostatic potential in that middle, with spin–orbit coupling in the valence edge. It and the interface energy are means of the cell's two interfaces. The interface energy is against the bulk semiconductor and the strained contact, whose strain energy is the learned potential's, at the chemical potentials given, which are in the middle of any range that is left free, and against the pure element for any added atoms. That with no reservoir has each cell at the potentials that favour it least, of those that the two crystals allow. A relaxation has settled once its forces are under 0.12 eV/Å and the next step promises under 0.03 eV, or once they are under 0.35 eV/Å and two steps have gained under 0.03 eV.", "check_against_measurements": {"summary": "This method failed its comparison with measurements on such contacts. Against published electron barriers of 13 contacts on GaN and AlN, it was 1.16 eV off (root mean square), though studies of n-type and p-type layers differ by more than that among themselves. Within one study, the difference between two contacts was 1.00 eV off, which is worse than the 0.42 eV of predicting none. AlGaN₂, BN, most compounds and interface energies are unchecked. That comparison came before the search was made to favour stoichiometric faces, and a rerun of most of its cases was still worse than predicting none. The calculated gaps of GaN and AlN are 3.15 and 5.61 eV, against a measured 3.43 (Liu et al., MRS Proceedings) and 6.02 (Physical Review B 82, 075208, 2010). So these values are this method's, and aren't known to be a real contact's.", "properties": {}}, "notes": ["with one cell, the barrier is that of the arrangement found, and another search could give a different one", "every interface is clean and at 0 K; the search lets the outer 3 to 4 Å of each crystal mix, which for a reactive metal can take up most or all of the contact, as that may be only 11 Å thick", "the search is short and can miss the lowest arrangement, and the barriers have no image lowering or band bending", "the k-mesh is shifted to leave out the zone's centre, so states at a band's very edge aren't sampled; a negative barrier means that the Fermi level lies in the band, and its size is rough", "VASP supplied the band edges' small steps from the k-mesh to the true extrema, and the spin–orbit shift", "in choosing the cells, any more or less N than a stoichiometric face has was priced at whichever end of the semiconductor's range of chemical potentials favours it least"], "electron_barrier_eV": 2.81, "hole_barrier_eV": 2.97, "hse06_band_gap_eV": 5.78, "interface_energy_J_per_m2": 4.77, "interface_energy_with_no_reservoir_J_per_m2": 4.77, "values_are": "means over the cells", "cells_without_a_result": 0, "barrier_standard_error_eV": 0.27, "barrier_standard_error_is": "from the 0.27 eV by which such a contact's cells usually scatter", "chemical_potentials_against_the_elements_eV": {"B": -1.32, "N": -1.32, "Sb": 0.0}, "cells": [{"contact_face": "(10-11)", "contact_strains_percent": [5.8, -6.7], "area_angstrom2": 52.2, "formula": "B80N80Sb22", "electron_barrier_eV": 2.81, "hole_barrier_eV": 2.97, "interface_energy_J_per_m2": 4.77, "rough_electron_barriers_at_the_semiconductors_upper_and_lower_faces_from_the_field_in_its_middle_eV": [2.74, 2.87], "k_mesh": [4, 4, 1], "largest_force_eV_per_angstrom": 0.322, "relaxation_settled": true, "thickest_mixed_layer_angstrom": 0.0, "contact_atoms": 22, "contact_atoms_over_3.6_angstrom_from_the_semiconductors": 14, "structure_from_the_learned_potential": {"lattice_angstrom": [[-5.11, 5.11, 0.0], [-2.555, -7.665, 0.0], [1.777, -0.019, 32.856]], "species": ["Sb", "Sb", "Sb", "Sb", "Sb", "N", "N", "N", "N", "B", "B", "B", "B", "B", "B", "B", "B", "N", "N", "N", "N", "N", "N", "N", "N", "B", "B", "B", "B", "B", "B", "B", "B", "N", "N", "N", "N", "N", "N", "N", "N", "B", "B", "B", "B", "B", "B", "B", "B", "N", "N", "N", "N", "N", "N", "N", "N", "B", "B", "B", "B", "B", "B", "B", "B", "N", "N", "N", "N", "N", "N", "N", "N", "B", "B", "B", "B", "B", "B", "B", "B", "N", "N", "N", "N", "N", "N", "N", "N", "B", "B", "B", "B", "B", "B", "B", "B", "N", "N", "N", "N", "N", "N", "N", "N", "B", "B", "B", "B", "B", "B", "B", "B", "N", "N", "N", "N", "N", "N", "N", "N", "B", "B", "B", "B", "B", "B", "B", "B", "N", "N", "N", "N", "N", "N", "N", "N", "B", "B", "B", "B", "B", "B", "B", "B", "N", "N", "N", "N", "N", "N", "N", "N", "B", "B", "B", "B", "B", "B", "B", "B", "N", "N", "N", "N", "Sb", "Sb", "Sb", "Sb", "Sb", "Sb", "Sb", "Sb", "Sb", "Sb", "Sb", "Sb", "Sb", "Sb", "Sb", "Sb", "Sb"], "cartesian_positions_angstrom": [[-3.792, -1.296, -10.749], [-3.783, -5.182, -10.156], [-3.882, 3.756, -9.696], [-1.633, -0.439, -9.032], [-6.117, 0.288, -8.908], [-6.286, -2.414, -8.149], [-3.883, 2.462, -8.124], [-1.341, -2.596, -8.109], [-3.902, -5.061, -8.098], [-2.615, 2.511, -7.339], [-5.091, 2.534, -7.28], [-2.668, -5.086, -7.293], [-7.485, -2.531, -7.216], [-2.945, -0.028, -7.131], [-4.709, 0.006, -7.105], [-5.35, -2.537, -7.065], [-2.292, -2.58, -7.048], [-2.564, -6.379, -6.374], [-5.113, 3.855, -6.352], [-5.113, -3.812, -6.327], [-2.576, 1.268, -6.328], [-5.076, -1.289, -6.298], [-2.572, -3.832, -6.317], [-2.591, -1.32, -6.298], [-5.085, 1.287, -6.285], [-1.297, 1.266, -5.448], [-1.258, -1.257, -5.407], [-3.847, -3.834, -5.403], [-6.402, -1.256, -5.405], [-3.82, 1.302, -5.387], [-6.354, 1.262, -5.398], [-6.394, -3.828, -5.397], [-3.831, -1.317, -5.354], [-3.837, -5.118, -4.53], [-1.28, 0.004, -4.524], [-1.267, -2.552, -4.519], [-6.396, -2.545, -4.517], [-6.39, -0.0, -4.516], [-3.83, -0.004, -4.503], [-3.828, 2.57, -4.503], [-3.835, -2.575, -4.486], [-2.562, -5.111, -3.61], [-2.548, -2.558, -3.599], [-2.554, 0.001, -3.604], [-5.114, -2.557, -3.596], [-5.105, -0.002, -3.6], [-5.107, 2.559, -3.602], [-0.004, 0.005, -3.607], [-5.104, -5.108, -3.606], [-2.555, -3.832, -2.71], [-2.555, -1.278, -2.71], [-2.555, 1.278, -2.71], [-5.11, -1.278, -2.71], [-5.11, 1.278, -2.71], [-5.11, 3.832, -2.71], [-2.555, -6.387, -2.71], [-5.11, -3.832, -2.71], [-6.387, -1.278, -1.807], [-1.278, -3.832, -1.807], [-1.278, -1.278, -1.807], [-3.832, -3.832, -1.807], [-3.832, -1.278, -1.807], [-3.832, 1.278, -1.807], [-6.387, -3.832, -1.807], [-1.278, 1.278, -1.807], [-6.387, 0.0, -0.903], [-1.278, -2.555, -0.903], [-1.278, 0.0, -0.903], [-3.832, -2.555, -0.903], [-3.832, 0.0, -0.903], [-3.832, 2.555, -0.903], [-6.387, -2.555, -0.903], [-3.832, -5.11, -0.903], [-5.11, -2.555, 0.0], [-5.11, 0.0, 0.0], [-5.11, 2.555, 0.0], [-2.555, -5.11, 0.0], [-2.555, -2.555, 0.0], [-2.555, 0.0, 0.0], [-5.11, -5.11, 0.0], [0.0, 0.0, 0.0], [-5.11, -1.278, 0.903], [-5.11, 1.278, 0.903], [-5.11, 3.832, 0.903], [-2.555, -3.832, 0.903], [-2.555, -1.278, 0.903], [-2.555, 1.278, 0.903], [-5.11, -3.832, 0.903], [-2.555, -6.387, 0.903], [-3.832, -3.832, 1.807], [-3.832, -1.278, 1.807], [-3.832, 1.278, 1.807], [-6.387, -1.278, 1.807], [-1.278, -3.832, 1.807], [-1.278, -1.278, 1.807], [-1.278, 1.278, 1.807], [-6.387, -3.832, 1.807], [-3.832, -2.555, 2.71], [-3.832, 0.0, 2.71], [-3.832, 2.555, 2.71], [-6.387, 0.0, 2.71], [-1.278, -2.555, 2.71], [-1.278, 0.0, 2.71], [-3.832, -5.11, 2.71], [-6.387, -2.555, 2.71], [-2.553, -5.113, 3.607], [-2.553, -2.553, 3.607], [-2.554, 0.002, 3.606], [-5.108, -2.555, 3.606], [-5.109, -0.002, 3.605], [-5.11, 2.557, 3.606], [0.0, 0.001, 3.607], [-2.555, 2.555, 3.606], [-5.11, 1.278, 4.506], [-5.113, -3.832, 4.511], [-2.555, 1.278, 4.512], [-5.107, -1.281, 4.513], [-5.116, 3.835, 4.515], [-2.552, -6.39, 4.514], [-2.555, -1.276, 4.515], [-2.553, -3.833, 4.508], [-3.835, 1.279, 5.397], [-3.831, -3.839, 5.395], [-6.382, 1.272, 5.397], [-3.84, 3.843, 5.403], [-3.828, -1.278, 5.407], [-6.381, -1.281, 5.409], [-1.276, 1.277, 5.405], [-1.282, -1.273, 5.412], [-3.849, 2.56, 6.301], [-6.364, 0.0, 6.301], [-3.83, -5.114, 6.303], [-3.834, -2.563, 6.316], [-6.394, -2.555, 6.328], [-3.824, 0.008, 6.314], [-1.283, -2.56, 6.324], [-1.284, 0.004, 6.327], [-5.124, -5.082, 7.162], [-2.52, -5.119, 7.185], [-2.566, -2.624, 7.19], [-5.111, -2.579, 7.202], [-5.12, 2.561, 7.2], [-5.091, 0.013, 7.203], [-2.554, 0.021, 7.209], [-2.57, -7.648, 7.238], [-5.132, -3.855, 8.088], [-2.532, -6.367, 8.109], [-2.538, -3.87, 8.094], [-5.086, -1.26, 8.115], [-2.552, 1.278, 8.147], [-5.089, 1.273, 8.144], [-5.146, 3.842, 8.155], [-2.574, -1.248, 8.159], [-3.852, -1.428, 8.886], [-3.816, 1.57, 8.888], [-3.832, -4.214, 8.932], [-3.793, -5.992, 8.908], [-1.318, -1.5, 8.946], [-6.367, -3.816, 9.083], [-6.342, -1.245, 9.102], [-1.308, -3.874, 9.121], [-6.326, -2.537, 9.91], [-1.455, -2.566, 9.921], [-3.746, 2.548, 9.916], [-6.32, 0.005, 9.94], [-3.999, -2.682, 10.698], [-0.528, 0.319, 10.988], [-5.111, 2.611, 11.449], [-6.744, 0.018, 11.987], [-4.053, -0.255, 13.097], [-1.118, 0.9, 15.028], [-4.393, -2.354, 15.124], [-5.33, 1.597, 15.041], [-6.384, -0.761, 16.536], [-2.11, -1.478, 16.725], [-3.016, 2.435, 16.542], [-4.602, 4.501, 18.811], [-2.793, -3.808, 18.815], [-3.657, 0.206, 18.533], [-4.723, -2.186, 20.182], [-5.566, 2.101, 20.342], [-1.474, 0.949, 20.293]]}, "structure_relaxed_in_r2scan": {"lattice_angstrom": [[-5.11, 5.11, 0.0], [-2.555, -7.665, 0.0], [1.326, -0.205, 32.954]], "species": ["Sb", "Sb", "Sb", "Sb", "Sb", "N", "N", "N", "N", "B", "B", "B", "B", "B", "B", "B", "B", "N", "N", "N", "N", "N", "N", "N", "N", "B", "B", "B", "B", "B", "B", "B", "B", "N", "N", "N", "N", "N", "N", "N", "N", "B", "B", "B", "B", "B", "B", "B", "B", "N", "N", "N", "N", "N", "N", "N", "N", "B", "B", "B", "B", "B", "B", "B", "B", "N", "N", "N", "N", "N", "N", "N", "N", "B", "B", "B", "B", "B", "B", "B", "B", "N", "N", "N", "N", "N", "N", "N", "N", "B", "B", "B", "B", "B", "B", "B", "B", "N", "N", "N", "N", "N", "N", "N", "N", "B", "B", "B", "B", "B", "B", "B", "B", "N", "N", "N", "N", "N", "N", "N", "N", "B", "B", "B", "B", "B", "B", "B", "B", "N", "N", "N", "N", "N", "N", "N", "N", "B", "B", "B", "B", "B", "B", "B", "B", "N", "N", "N", "N", "N", "N", "N", "N", "B", "B", "B", "B", "B", "B", "B", "B", "N", "N", "N", "N", "Sb", "Sb", "Sb", "Sb", "Sb", "Sb", "Sb", "Sb", "Sb", "Sb", "Sb", "Sb", "Sb", "Sb", "Sb", "Sb", "Sb"], "cartesian_positions_angstrom": [[-3.783, -1.396, -10.826], [-3.742, -4.718, -10.151], [-3.881, 3.662, -9.774], [-1.59, -0.392, -8.873], [-5.908, -0.395, -9.008], [-6.196, -2.406, -8.192], [-3.872, 2.477, -8.148], [-1.356, -2.429, -8.117], [-3.859, -5.085, -8.118], [-2.607, 2.503, -7.35], [-5.117, 2.528, -7.332], [-2.725, -5.093, -7.226], [-7.556, -2.532, -7.288], [-2.962, -0.021, -7.138], [-4.718, -0.016, -7.123], [-5.32, -2.542, -7.051], [-2.284, -2.53, -7.072], [-2.545, -6.37, -6.382], [-5.089, 3.869, -6.351], [-5.111, -3.817, -6.331], [-2.588, 1.276, -6.326], [-5.072, -1.303, -6.271], [-2.545, -3.828, -6.354], [-2.606, -1.303, -6.275], [-5.1, 1.279, -6.323], [-1.314, 1.268, -5.462], [-1.258, -1.252, -5.429], [-3.845, -3.83, -5.418], [-6.401, -1.262, -5.413], [-3.836, 1.306, -5.415], [-6.349, 1.266, -5.431], [-6.403, -3.833, -5.414], [-3.83, -1.316, -5.351], [-3.84, -5.116, -4.538], [-1.287, 0.012, -4.528], [-1.265, -2.551, -4.525], [-6.395, -2.546, -4.513], [-6.391, 0.003, -4.525], [-3.835, 0.002, -4.496], [-3.835, 2.565, -4.505], [-3.827, -2.58, -4.483], [-2.562, -5.11, -3.622], [-2.544, -2.56, -3.607], [-2.562, 0.002, -3.61], [-5.113, -2.56, -3.603], [-5.109, 0.0, -3.61], [-5.11, 2.558, -3.612], [-0.008, 0.003, -3.618], [-5.113, -5.108, -3.614], [-2.555, -3.832, -2.71], [-2.555, -1.278, -2.71], [-2.555, 1.278, -2.71], [-5.11, -1.278, -2.71], [-5.11, 1.278, -2.71], [-5.11, 3.832, -2.71], [-2.555, -6.387, -2.71], [-5.11, -3.832, -2.71], [-6.387, -1.278, -1.807], [-1.278, -3.832, -1.807], [-1.278, -1.278, -1.807], [-3.832, -3.832, -1.807], [-3.832, -1.278, -1.807], [-3.832, 1.278, -1.807], [-6.387, -3.832, -1.807], [-1.278, 1.278, -1.807], [-6.387, 0.0, -0.903], [-1.278, -2.555, -0.903], [-1.278, 0.0, -0.903], [-3.832, -2.555, -0.903], [-3.832, 0.0, -0.903], [-3.832, 2.555, -0.903], [-6.387, -2.555, -0.903], [-3.832, -5.11, -0.903], [-5.11, -2.555, 0.0], [-5.11, 0.0, 0.0], [-5.11, 2.555, 0.0], [-2.555, -5.11, 0.0], [-2.555, -2.555, 0.0], [-2.555, 0.0, 0.0], [-5.11, -5.11, 0.0], [0.0, 0.0, 0.0], [-5.11, -1.278, 0.903], [-5.11, 1.278, 0.903], [-5.11, 3.832, 0.903], [-2.555, -3.832, 0.903], [-2.555, -1.278, 0.903], [-2.555, 1.278, 0.903], [-5.11, -3.832, 0.903], [-2.555, -6.387, 0.903], [-3.832, -3.832, 1.807], [-3.832, -1.278, 1.807], [-3.832, 1.278, 1.807], [-6.387, -1.278, 1.807], [-1.278, -3.832, 1.807], [-1.278, -1.278, 1.807], [-1.278, 1.278, 1.807], [-6.387, -3.832, 1.807], [-3.832, -2.555, 2.71], [-3.832, 0.0, 2.71], [-3.832, 2.555, 2.71], [-6.387, 0.0, 2.71], [-1.278, -2.555, 2.71], [-1.278, 0.0, 2.71], [-3.832, -5.11, 2.71], [-6.387, -2.555, 2.71], [-2.554, -5.112, 3.609], [-2.554, -2.554, 3.611], [-2.555, 0.005, 3.612], [-5.109, -2.555, 3.611], [-5.11, -0.003, 3.61], [-5.111, 2.562, 3.61], [-0.001, 0.004, 3.612], [-2.556, 2.558, 3.608], [-5.116, 1.28, 4.505], [-5.115, -3.831, 4.513], [-2.558, 1.284, 4.512], [-5.105, -1.28, 4.516], [-5.118, 3.84, 4.518], [-2.553, -6.387, 4.516], [-2.56, -1.274, 4.515], [-2.557, -3.835, 4.508], [-3.84, 1.278, 5.406], [-3.835, -3.835, 5.408], [-6.387, 1.275, 5.41], [-3.844, 3.844, 5.415], [-3.829, -1.277, 5.422], [-6.381, -1.276, 5.421], [-1.28, 1.28, 5.417], [-1.287, -1.271, 5.422], [-3.848, 2.561, 6.303], [-6.37, 0.005, 6.311], [-3.835, -5.11, 6.305], [-3.837, -2.561, 6.32], [-6.398, -2.552, 6.329], [-3.823, 0.008, 6.322], [-1.281, -2.554, 6.327], [-1.278, 0.004, 6.33], [-5.132, -5.089, 7.186], [-2.522, -5.114, 7.207], [-2.566, -2.606, 7.207], [-5.119, -2.58, 7.218], [-5.119, 2.568, 7.22], [-5.09, 0.016, 7.223], [-2.551, 0.019, 7.228], [-2.571, -7.645, 7.264], [-5.127, -3.851, 8.096], [-2.539, -6.361, 8.118], [-2.549, -3.854, 8.101], [-5.083, -1.269, 8.111], [-2.552, 1.278, 8.15], [-5.09, 1.286, 8.141], [-5.145, 3.846, 8.164], [-2.565, -1.246, 8.163], [-3.848, -1.427, 8.902], [-3.821, 1.577, 8.904], [-3.834, -4.206, 8.924], [-3.798, -6.005, 8.956], [-1.309, -1.479, 8.982], [-6.362, -3.81, 9.11], [-6.341, -1.251, 9.105], [-1.31, -3.856, 9.128], [-6.336, -2.529, 9.932], [-1.46, -2.558, 9.94], [-3.76, 2.548, 9.933], [-6.301, 0.008, 9.923], [-4.017, -2.665, 10.711], [-0.611, 0.386, 10.982], [-5.129, 2.631, 11.472], [-6.606, 0.039, 11.966], [-3.874, -0.304, 13.004], [-0.985, 0.832, 15.116], [-4.207, -2.341, 15.051], [-5.287, 1.517, 15.124], [-6.201, -0.885, 16.584], [-1.852, -1.533, 16.7], [-2.927, 2.435, 16.497], [-4.682, 4.311, 19.001], [-2.776, -4.046, 18.86], [-3.549, 0.313, 18.593], [-4.553, -2.159, 20.042], [-5.459, 1.85, 20.305], [-1.394, 0.856, 20.505]]}}], "run_times": ["structure search with the learned potential PET-MAD (182 atoms): 762 s on 16 vCPUs (Intel Xeon).", "r²SCAN relaxation in our DFT code (182 atoms): 298 s on 16 vCPUs (Intel Xeon).", "r²SCAN single point in our DFT code (182 atoms): 369 s on 16 vCPUs (Intel Xeon)."]}